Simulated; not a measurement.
{"formula": "ScCu4Sn", "space_group": "F-43m", "property": "Mössbauer parameters", "of": {"nucleus": "119Sn"}, "method": {"name": "r²SCAN", "program": "dft", "known_error": "In our tests its isomer shifts missed 27 measured ones by 0.12 mm/s on average, and its splittings were typically a quarter off, and too large for tin(II)."}, "notes": ["The parameters are for atoms at rest. Velocities are for the γ ray of 23.87 keV.", "The isomer shift is against CaSnO₃ or SnO₂, from the density at the nucleus by a straight line that is fitted to the measured shifts of 27 sites. How well it ranks similar crystals hasn't been tested.", "The values leave out spin–orbit coupling."], "values": {"sites": {"Sn": {"isomer_shift_mm_per_s": 1.51, "quadrupole_splitting_mm_per_s": 0}}}, "structure": {"cell": {"a": 7.041}, "sites": [["Sc", "4a", 0, 0, 0], ["Cu", "16e", 0.6255, 0.6255, 0.6255], ["Sn", "4c", 0.25, 0.25, 0.25]], "relaxed_in": "r²SCAN", "starting_structure": "a calculated one from the Materials Project"}, "ground_state": {"method": "r²SCAN", "program": "dft", "energy_above_hull_meV_per_atom": 98, "magnetic_order": "none"}, "notes_on_the_results": {"notes": ["By Löwdin's projections, Sn's valence shell holds 1.46 s and 3.49 p electrons. These counts move charge from anions to cations, so they compare only between sites with like neighbours, and to about 0.03 electron. In a few test crystals an s electron was worth about +3.6 mm/s of shift, and a p electron −0.4."]}, "run_times": {"this_property": ["r²SCAN single point with electric field gradients, 2 runs (6 atoms): 13 s (13×13×13 k-mesh) and 24 s (17×17×17 k-mesh) on 4 vCPUs (AMD EPYC).", "r²SCAN single point (6 atoms, 1,024 k-points): 11 s on 4 vCPUs (AMD EPYC).", "Together these used 3.2 vCPU-minutes."]}}